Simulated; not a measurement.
{"formula": "Ni2FeSe6", "space_group": "C2/m", "property": "plasma frequency and Fermi velocity", "method": {"name": "r²SCAN+rVV10", "program": "The DFT code and BoltzTraP2 26.3.1", "known_error": "In our tests on 28 metals, its plasma frequencies missed the measured ones by 13% in the median and were mostly too high, most of all in the magnets Fe and FeSn, at 1.7 and 2.6 times the measured."}, "notes": ["BoltzTraP2 interpolated the bands from 2553 irreducible k-points. The sums over the Fermi surface are at 300 K, without spin–orbit coupling. The plasma frequency is Drude's, unscreened. All electrons are taken to have one mean free path λ, which isn't calculated. Correlations that make electrons heavier are left out.", "These are the figures of the magnetic order that is given, and can change much with that order.", "The remaining notes are on the crystal's structure and ground state.", "Without a U, r²SCAN+rVV10 can turn an insulating sulfide or selenide with moments into a metal, as r²SCAN did GaV₄S₈ in our tests, though most such metals had no gap in HSE06 either.", "r²SCAN+rVV10 can give a metal moments that are too large, or that the real one lacks, and can choose the wrong order."], "structure": {"cell": {"a": 18.451, "b": 3.508, "c": 5.119, "beta": 91.04}, "sites": [["Ni", "4i", 0.3333, 0.5, 1.003], ["Fe", "2b", 0, 0.5, 0], ["Se", "4i", -0.0547, 0, 0.2499], ["Se", "4i", 0.2783, 0, 0.2384], ["Se", "4i", 0.388, 0, 0.7625]], "relaxed_in": "r²SCAN+rVV10", "starting_structure": "a calculated one from the Alexandria database"}, "values": {"plasma_frequency_eV": 2.46, "rms_fermi_velocity_1e5_m_per_s": 4.02, "resistivity_times_mean_free_path_1e-16_ohm_m2": 35.6, "lowest_plasma_frequency_eV": 1.78, "highest_plasma_frequency_eV": 2.8, "resistivity_times_mean_free_path_along_best_axis_1e-16_ohm_m2": 27.1, "resistivity_times_mean_free_path_along_worst_axis_1e-16_ohm_m2": 64.0}, "ground_state": {"method": "r²SCAN+rVV10", "program": "dft", "energy_above_hull_meV_per_atom": 40, "magnetic_order": "antiferromagnetic"}, "notes_on_the_results": {"notes": ["The plasma frequency is 2.80 eV along b, 2.66 at 17° from the normal to the bc plane and 1.78 at 17° from c, with a root mean square of 2.46. On their own k-mesh, these sums have 0.26 states per eV and atom at the Fermi level.", "The resistivity times λ is 27.1 × 10⁻¹⁶ Ω m² along b, 31.4 at 15° from the normal to the bc plane and 64.0 at 15° from c, with a harmonic mean of 35.6."]}, "run_times": {"this_property": ["r²SCAN+rVV10 single point with band energies, 15 runs (18 atoms, 288 k-points, spin-polarised): from 92 s (bands at 122 k-points) to 18 min (bands at 294 k-points) on 16 vCPUs (Intel Xeon), summing to 73 min.", "BoltzTraP2, band interpolation and Boltzmann transport, 4 runs (18 atoms): from 6 s (20 bands, 122 irreducible k-points) to 59 s (22 bands, 2,553 irreducible k-points) on 4 vCPUs (AMD EPYC), summing to 81 s.", "Together these used 19 vCPU-hours."]}}